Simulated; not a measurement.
{"step": "MoO2F2* + BH2* → MoO2F* + BH2F*", "face": "Mo(110)", "about": "Part of a network of reactions for the thermal atomic layer deposition of Mo on itself. The slab was cut from the crystal at rev-vdW-DF2's lattice (a = 3.149 Å), and is 6.7 Å thick, with its lowest 50% of atoms held. In rev-vdW-DF2's tests of this slab with Cl, CO and an adatom, a finer k-mesh than the energies' moved an energy of adsorption by up to 0.03 eV (1.5%), a wider cell (where the site was the same) by 0.02 eV (0.8%), and more held layers by 0.02 eV (0.9%), where the percentages are of those energies' mean size. ", "method": "Plane-wave PAW DFT in our DFT code. rev-vdW-DF2 made the structures and vibrations, from starts that learned potentials proposed, and r²SCAN+rVV10, optB88-vdW and RPBE are single points on those structures. optB88-vdW is close kin to rev-vdW-DF2, so their agreement shows little, and RPBE has no dispersion, so it binds large fragments too weakly. A star marks what is adsorbed. Each fragment is alone in its cell on a clean face, where a film that grows is crowded and rough. Energies are electronic, with no zero-point energy unless they say so. The slab is Mo64, with its lowest 32 atoms held, in a cell of 1.12 nm² by 22.5 Å, with a dipole correction. Its k-mesh is 2×2 shifted for structures and 3×3 for energies, which are extrapolated from a Gaussian smearing of 0.2 eV. Each energy had a search for lower electronic states. rev-vdW-DF2's also tested for a magnet, and the other methods have spin only where it found one. Wavenumbers are with the slab held still, so by the reduced mass the stretch of a bond to one of its atoms is too low, by up to about half where that atom is much the lighter. Reactants and products are each at their lowest found, and apart, from runs that aren't among those timed here. For a metal complex that any cycle doses, a whole silane, H2, O2, O3 and N2O, that is only among the forms in which it lands from the gas. Atoms count as bonded within 1.22 times the sum of their covalent radii plus 0.1 Å, and hollows of different stacking aren't told apart.", "search": "The learned potential PET-MAD began 18 scans and 40 guesses with the bonds half made, and refined the lowest, which it also tried at 24 other places. Another learned potential climbed from 32 copies of the lowest tops. DFT tried 3 of the lowest paths, and a lower one may exist. Moves between sites and conformers are taken to be faster than the step. One calculator jumped between all these structures, which is the likely cause of any warning on its trajectory's energy.", "known_errors": ["Against 15 barriers of small molecules on Ru, Rh, Ir and NiAl, derived from measurements (three are those of functionals that match molecular beams, one of them RPBE), the mean absolute error was 0.41 eV (46% of the mean size) in rev-vdW-DF2, 0.50 (55%) in r²SCAN+rVV10, 0.35 (39%) in optB88-vdW and 0.16 (18%) in RPBE. On average rev-vdW-DF2 put the 7 from the gas 0.56 eV (77%) too low, the 5 splittings on the surface 0.29 eV (31%) too low and the 3 recombinations 0.28 eV (22%) too high. In rev-vdW-DF2, 29 differences between them of over 0.2 eV (0.87 on average) were 58% off, and 86% had the right sign. So rev-vdW-DF2 missed our pass mark (0.2 eV and 25%, with differences under 50% off and 85% right in sign). RPBE met it. Trends between faces are barely tested. No measured case had a halogen, a precursor or a large ligand, or was on Mo or a silicide.", "In all 26 whole reactions that were checked against tabulated enthalpies (of metal halides, carbonyls and RuO₄), all four methods put the way from the gaseous precursor to the film too far uphill, by a mean 1.6 to 1.9 eV a molecule (47% to 57% of the mean size). Their spread doesn't show this error, and how it's shared among the steps is unknown.", "A random 162 steps were searched again on PET-MAD alone, about three times as hard and from another seed. In rev-vdW-DF2 its top was over 0.1 eV lower (about 14% of a typical barrier) in 24, and that much higher in 11. Only 10 of the lower ones were converged saddles that lead to the products, and those were at most 0.5 eV lower.", "As a test of the program alone, VASP made r²SCAN+rVV10 single points on the same structures for 1099 steps of smaller fragments without spin. Its barriers differed from our DFT code's by a mean 0.004 eV (0.6% of their mean size), and by at most 0.03."], "outcome": "The top is a saddle that was converged on DFT's forces, with a negative curvature along its mode. DFT relaxations from its two sides gave the structures before and after it. Those could stop at 0.05 eV/Å, so either may be a shelf and no true minimum. It's the highest point of a path of several stages, not all of which DFT followed.", "top_above_the_reactants_eV": {"rev-vdW-DF2": 0.76, "r²SCAN+rVV10": 0.82, "optB88-vdW": 0.75, "RPBE": 0.87, "range": "0.12 eV, 15% of their mean size (0.07 eV without RPBE)"}, "reaction_energy_eV": {"rev-vdW-DF2": 0.01, "r²SCAN+rVV10": 0.05, "optB88-vdW": 0.03, "RPBE": 0.03, "range": "0.04 eV, of values near zero (0.04 eV without RPBE)", "signs": "too near zero to tell"}, "rates": {"about": "By transition-state theory, at kT/h over the highest in free energy of the top and the two sides, with no tunnelling, diffusion or count of equivalent paths. Where two fragments meet, a constant is per site, and is to be multiplied by both coverages. The adsorbate's atoms vibrate harmonically on a rigid slab, with imaginary modes and those under 50 cm⁻¹ raised to that, which understates the entropy of what is loosely bound.", "°C": [200, 300, 400], "forward": {"rev-vdW-DF2_zero_point_change_to_the_top_eV": 0.01, "rev-vdW-DF2_prefactor_over_the_top_at_300_°C_per_s": "2.3e+12", "log10_rate_constant_per_s": {"rev-vdW-DF2": [4.2, 5.6, 6.6], "r²SCAN+rVV10": [3.5, 5.1, 6.2], "optB88-vdW": [4.3, 5.7, 6.7], "RPBE": [3.0, 4.6, 5.8], "range": [1.3, 1.1, 0.9], "range_without_RPBE": [0.8, 0.6, 0.5]}}, "backward": {"rev-vdW-DF2_zero_point_change_to_the_top_eV": -0.04, "rev-vdW-DF2_prefactor_over_the_top_at_300_°C_per_s": "1.1e+12", "log10_rate_constant_per_s": {"rev-vdW-DF2": [4.4, 5.8, 6.7], "r²SCAN+rVV10": [4.2, 5.6, 6.6], "optB88-vdW": [4.7, 6.0, 7.0], "RPBE": [3.5, 5.0, 6.1], "range": [1.2, 1.0, 0.9], "range_without_RPBE": [0.5, 0.4, 0.4]}}}, "in_rev-vdW-DF2": {"apart": {"MoO2F2*": "Mo to 4 Mo; O to 3 Mo (×2)", "BH2*": "B to 4 Mo; H to 1 Mo (×2)", "MoO2F*": "Mo to 4 Mo; O to 3 Mo (×2)", "BH2F*": "B to 3 Mo; H to 1 Mo (×2); F to 1 Mo"}, "along_the_path": {"before": {"eV_against_the_top_on_the_structures_mesh": -0.48, "parting_Mo1–F2_Å": 1.89, "forming_F2–B6_Å": 3.11, "bonded": "Mo to 4 Mo; O to 3 Mo (×2); B to 4 Mo; H to 1 Mo (×2)"}, "top": {"eV_against_the_top_on_the_structures_mesh": 0.0, "parting_Mo1–F2_Å": 2.03, "forming_F2–B6_Å": 1.95, "bonded": "Mo to 3 Mo; O to 3 Mo (×2); B to 3 Mo; H to 1 Mo (×2)"}, "after": {"eV_against_the_top_on_the_structures_mesh": -0.29, "parting_Mo1–F2_Å": 2.31, "forming_F2–B6_Å": 1.47, "bonded": "Mo to 4 Mo; O to 3 Mo (×2); B to 3 Mo; H to 1 Mo (×2)"}}, "at_the_top": {"bonds_to_the_slab_Å": {"Mo1–Mo(s)": [2.48, 2.56, 3.0], "O4–Mo(s)": [2.08, 2.12, 2.19], "O5–Mo(s)": [2.07, 2.13, 2.15], "B6–Mo(s)": [2.2, 2.31, 2.42], "H7–Mo(s)": [2.12], "H8–Mo(s)": [1.96]}, "own_bonds_Å": {"Mo1–F2": 2.03, "Mo1–F3": 1.88, "Mo1–O4": 2.09, "Mo1–O5": 2.29, "B6–H7": 1.26, "B6–H8": 1.27}, "bader_charge_e": -2.45, "bader_charges_e": {"Mo1": 1.4, "F2": -0.68, "F3": -0.62, "O4": -1.11, "O5": -1.11, "B6": 0.72, "H7": -0.54, "H8": -0.52}, "work_function_eV": {"clean": 4.84, "with_it": 5.33}, "d_band_centre_of_the_bonded_atoms_when_clean_eV": -0.21, "largest_move_of_a_slab_atom_Å": 0.17, "wavenumbers_cm-1": "352i 85 89 129 170 192 201 226 326 341 355 362 398 415 435 464 482 558 621 711 845 1209 1987 2159", "structure_Å": "Mo1 0.00 0.00 2.06; F2 -0.50 1.77 2.91; F3 -0.82 -1.02 3.41; O4 1.58 1.19 1.37; O5 0.94 -1.98 1.37; B6 -1.18 3.10 1.65; H7 -0.82 4.19 2.16; H8 -2.33 2.65 1.95; Mo(s) -1.46 -0.31 0.07; Mo(s) 1.47 -0.43 0.01; Mo(s) 0.34 2.17 0.01; Mo(s) 3.10 2.10 0.08; Mo(s) -0.45 -2.87 0.13; Mo(s) 2.32 -2.98 0.08; Mo(s) -2.38 2.21 0.04; Mo(s) -0.52 4.70 0.13"}}, "run_times": ["a search for a fragment's poses with the learned potential PET-MAD (69 atoms): 888 s on 16 vCPUs (AMD EPYC).", "a search for a step's saddles with the learned potential PET-MAD (72 atoms): 2,273 s on 16 vCPUs (Intel Xeon).", "rev-vdW-DF2 search for a saddle and its ends in our DFT code, with the learned potential PET-MAD choosing the steps, 2 runs (72 atoms): 429 to 756 s each on 16 vCPUs (AMD EPYC).", "rev-vdW-DF2 relaxation of a slab in our DFT code (64 atoms): 29 s on 16 vCPUs (AMD EPYC).", "rev-vdW-DF2 single point on a slab in our DFT code, with a search for lower electronic states, 3 runs (64 to 72 atoms): 19 to 293 s each on 16 vCPUs (AMD EPYC).", "r²SCAN+rVV10 single point on a slab in our DFT code, with a search for lower electronic states, 2 runs (64 to 72 atoms): 123 to 170 s each on 16 vCPUs (AMD EPYC).", "optB88-vdW single point on a slab in our DFT code, with a search for lower electronic states, 2 runs (64 to 72 atoms): 37 to 79 s each on 16 vCPUs (AMD EPYC, Intel Xeon).", "RPBE single point on a slab in our DFT code, with a search for lower electronic states, 2 runs (64 to 72 atoms): 32 to 73 s each on 16 vCPUs (AMD EPYC, Intel Xeon).", "searches for saddles and their ends with a learned potential, and not DFT (72 atoms): 20 s on one shared H100.", "rev-vdW-DF2 force constants of an adsorbate by finite differences in our DFT code, 2 runs (72 atoms): 480 to 574 s each on 16 vCPUs (Intel Xeon)."]}